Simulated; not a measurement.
{"formula": "La2Sc", "space_group": "P-62m", "property": "electric field gradients and quadrupole couplings", "method": {"name": "r²SCAN", "program": "dft", "known_error": "These runs use the DFT code's usual PAW data, as the ground state did."}, "notes": ["The gradients are for atoms at rest. Vzz is the tensor's principal value of largest size. A coupling is the size of eQVzz/h, for the isotope's tabulated quadrupole moment Q (Stone, IAEA, INDC(NDS)-0833, 2021). A site's number counts its element's sites in the structure's order."], "caution": "Some of these results are doubtful; see the notes after them.", "values": {"sites": {"La1": {"Vzz_1e21_V_per_m2": 6.39, "asymmetry": 0.67, "isotope": "139La", "quadrupole_coupling_size_MHz": 31.8, "highest_NQR_line_MHz": 6.5}, "La2": {"Vzz_1e21_V_per_m2": 4.89, "asymmetry": 0.82, "isotope": "139La", "quadrupole_coupling_size_MHz": 24.4, "highest_NQR_line_MHz": 4.85}, "Sc1": {"Vzz_1e21_V_per_m2": 0.24, "asymmetry": 0.49, "Vzz_axis": "at right angles to c", "isotope": "45Sc", "quadrupole_coupling_size_MHz": 1.26, "highest_NQR_line_MHz": 0.263}, "Sc2": {"Vzz_1e21_V_per_m2": -0.47, "asymmetry": 0.76, "Vzz_axis": "along c (towards a neighbouring Sc)", "isotope": "45Sc", "quadrupole_coupling_size_MHz": 2.51, "highest_NQR_line_MHz": 0.503}}}, "structure": {"cell": {"a": 9.82, "c": 3.557}, "sites": [["La", "3f", 0.357, 0, 0], ["La", "3g", 0.6945, 0, 0.5], ["Sc", "1a", 0, 0, 0], ["Sc", "2d", "1/3", "2/3", 0.5]], "relaxed_in": "r²SCAN", "starting_structure": "a calculated one from the Alexandria database"}, "ground_state": {"method": "r²SCAN", "program": "dft", "energy_above_hull_meV_per_atom": null, "magnetic_order": "antiferromagnetic"}, "notes_on_the_results": {"notes": ["At Sc1, a coarser mesh of k-points changes the gradient by 5%.", "At La1 and La2, a coarser mesh of k-points may change the gradient by up to a quarter, or by 0.04 × 10²¹ V/m² where it is small.", "The gradients are those of the magnetic state, whose order, uneven filling of the orbitals or slight distortion can give a site a gradient or an asymmetry that the structure's symmetry forbids. Where it makes a site's atoms differ, the largest is given. Vzz runs from +4.52 to +4.89 at La2. An NQR line leaves out the hyperfine field of that order, which would split it.", "Where the asymmetry is near 1, Vzz's sign and axis say little.", "The remaining notes are on the crystal's structure and ground state.", "DFT often gives a metal weak moments that the real one lacks, so this one's may not be real.", "In its magnetic order, a distortion shifts atoms by up to 0.03 Å, which is averaged out in the structure that is given.", "We don't give the energy above the hull, which is in doubt."]}, "run_times": {"this_property": ["r²SCAN single point with electric field gradients (36 atoms, 144 k-points, spin-polarised): 42 min on 16 vCPUs (Intel Xeon).", "r²SCAN single point with electric field gradients on a coarser k-mesh as a check (36 atoms, 48 k-points, spin-polarised): 11 min on 16 vCPUs (Intel Xeon).", "Together these used 14 vCPU-hours."]}}